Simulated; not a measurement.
{"material": "amorphous HfMgO₃ on monolayer WSe₂", "family": "amorphous insulators on monolayer channels", "design": {"channel": "WSe2", "host": "Hf", "guest": "Mg", "share": 0.5, "nitrogen": 0}, "what": "one cell of amorphous HfMgO₃", "formula": "Hf22Mg22O66", "method": "Quenched from the melt with the learned potential PET-MAD, which also gave the vibrations, and relaxed with its cell in r²SCAN (our DFT code). The gap with vibrations is from one snapshot, so its difference from the gap at rest is noisy. A gap is at Γ. It passes over one filled level for every 20 anions, and up to as many empty ones that are spread over fewer than ten atoms. The optical permittivity is from r²SCAN in VASP.", "check_against_measurements": {"summary": "This method failed its check, against 20 barriers for holes by photoemission on MoS₂ and WS₂ of one or more layers. A change of insulator was 1.31 eV off (root mean square), where 0.5 was allowed and predicting no change gives 1.28. The values were 1.0 eV off, and the worst, one each of TiO₂ and ZnO, 2.5 eV. Three changes of channel on silica were 0.95 eV off, against 0.57. Six conduction edges by internal photoemission were from 0.4 eV too low to 1.4 eV too high. These figures are from before hydrogen was tethered to the anions in the melt. The channel's gap, which the barrier for electrons subtracts, is unchecked, as are the density, the permittivity and the bonds.", "properties": {}}, "caveats": ["By our own rule, a cell is partly crystallised if its cations' strongest Bragg peak is over half a perfect crystal's. Glassy ones have 0.15 to 0.4 of it, and some lie between.", "The hybrid's gaps of these glasses can miss those of real films by about 2 eV either way. Silica's is 9.9 eV against a measured 8.9 (Afanas'ev and Stesmans, 2000)."], "quench_ps": 15.3, "partly_crystallised": false, "density_g_cm3": 6.834, "optical_permittivity_zz": 3.669, "gap_ev": {"r2scan": 4.579, "hse06": 5.595, "dielectric_dependent_pbe0": 6.553, "dielectric_dependent_pbe0_with_vibrations": 6.306}, "cations": {"Hf": {"anions_around": 6.182, "median_bond_angstrom": 2.094}, "Mg": {"anions_around": 5.045, "median_bond_angstrom": 2.056}}, "largest_force_left_ev_angstrom": 0.031, "structure_from_learned_potential": {"lattice_angstrom": [[11.035, 0.0, 0.0], [0.0, 11.035, 0.0], [0.0, 0.0, 11.035]], "sites_fractional": [["Hf", 0.518, 0.9932, 0.9495], ["O", 0.3421, 0.087, 0.9763], ["O", 0.5826, 0.2883, 0.5632], ["Mg", 0.8368, 0.6251, 0.6778], ["O", 0.9605, 0.091, 0.9595], ["Mg", 0.9637, 0.2554, 0.0779], ["O", 0.7515, 0.737, 0.4435], ["O", 0.0437, 0.9706, 0.3661], ["Mg", 0.9878, 0.8523, 0.7938], ["O", 0.1377, 0.7237, 0.4329], ["O", 0.4193, 0.5305, 0.5607], ["O", 0.9197, 0.0336, 0.7274], ["O", 0.0406, 0.3204, 0.3943], ["Mg", 0.7213, 0.3762, 0.6358], ["O", 0.6542, 0.0075, 0.6067], ["Hf", 0.3314, 0.7735, 0.8487], ["Mg", 0.6575, 0.137, 0.4862], ["Mg", 0.5046, 0.4947, 0.9177], ["Mg", 0.7274, 0.0557, 0.7585], ["O", 0.8205, 0.3782, 0.4732], ["Mg", 0.7768, 0.5593, 0.4232], ["O", 0.7772, 0.2352, 0.7808], ["O", 0.3412, 0.3359, 0.7534], ["Mg", 0.1085, 0.7974, 0.0294], ["O", 0.8666, 0.1089, 0.4619], ["Hf", 0.1669, 0.0502, 0.9592], ["O", 0.9312, 0.8262, 0.9675], ["Hf", 0.2569, 0.3205, 0.9502], ["O", 0.1706, 0.9638, 0.1314], ["Mg", 0.019, 0.5312, 0.8795], ["O", 0.8418, 0.619, 0.252], ["O", 0.5391, 0.7544, 0.2985], ["Mg", 0.0924, 0.0938, 0.2299], ["Hf", 0.7645, 0.4113, 0.8964], ["Mg", 0.7433, 0.4942, 0.1639], ["O", 0.0765, 0.6072, 0.029], ["Hf", 0.9886, 0.4091, 0.5571], ["Hf", 0.168, 0.8435, 0.3045], ["O", 0.2711, 0.2881, 0.4891], ["O", 0.0333, 0.2502, 0.6438], ["O", 0.3933, 0.4052, 0.3242], ["O", 0.3822, 0.1271, 0.6262], ["Hf", 0.2309, 0.2295, 0.6572], ["O", 0.691, 0.9501, 0.3391], ["O", 0.497, 0.088, 0.4017], ["Mg", 0.338, 0.0859, 0.1543], ["Hf", 0.225, 0.5841, 0.1333], ["O", 0.3102, 0.9189, 0.3995], ["O", 0.5022, 0.7903, 0.5654], ["O", 0.6717, 0.0597, 0.0722], ["Hf", 0.2161, 0.3506, 0.3215], ["Hf", 0.5902, 0.078, 0.237], ["O", 0.5063, 0.8021, 0.953], ["Hf", 0.4648, 0.7474, 0.1289], ["O", 0.144, 0.5148, 0.2847], ["O", 0.0616, 0.7427, 0.1998], ["Hf", 0.8327, 0.9728, 0.026], ["O", 0.431, 0.3459, 0.9737], ["O", 0.6935, 0.2034, 0.3184], ["O", 0.9882, 0.6704, 0.7584], ["O", 0.5591, 0.1093, 0.8161], ["Mg", 0.4052, 0.7658, 0.4117], ["Hf", 0.5217, 0.4242, 0.4556], ["O", 0.4341, 0.6145, 0.8043], ["O", 0.3102, 0.7197, 0.2498], ["O", 0.1406, 0.2069, 0.0707], ["Mg", 0.0126, 0.6259, 0.3335], ["O", 0.191, 0.4648, 0.8778], ["Mg", 0.2921, 0.513, 0.7145], ["Hf", 0.9532, 0.2027, 0.8024], ["O", 0.2449, 0.7022, 0.7029], ["O", 0.8264, 0.5688, 0.9572], ["O", 0.8694, 0.3673, 0.1833], ["O", 0.6911, 0.6931, 0.7479], ["O", 0.7135, 0.9266, 0.8922], ["Hf", 0.0019, 0.0224, 0.5538], ["O", 0.658, 0.7099, 0.101], ["Hf", 0.0952, 0.6832, 0.6051], ["Hf", 0.5449, 0.6399, 0.6549], ["O", 0.1565, 0.1867, 0.8317], ["Hf", 0.863, 0.2671, 0.3301], ["O", 0.2442, 0.1598, 0.292], ["Hf", 0.7194, 0.7719, 0.2679], ["O", 0.6159, 0.4244, 0.7867], ["O", 0.4661, 0.9528, 0.1416], ["O", 0.9436, 0.5877, 0.5083], ["O", 0.6164, 0.4618, 0.2955], ["Mg", 0.9159, 0.677, 0.0849], ["O", 0.8698, 0.4494, 0.7109], ["O", 0.6537, 0.5302, 0.5501], ["Mg", 0.8676, 0.9965, 0.3161], ["O", 0.9238, 0.1307, 0.2075], ["O", 0.9414, 0.3438, 0.9255], ["O", 0.8448, 0.879, 0.1807], ["O", 0.1547, 0.8873, 0.8755], ["Mg", 0.5076, 0.2654, 0.7422], ["O", 0.2844, 0.7391, 0.0225], ["O", 0.2694, 0.3964, 0.1311], ["Hf", 0.3267, 0.0925, 0.4483], ["O", 0.4046, 0.9261, 0.8027], ["O", 0.4724, 0.2067, 0.1761], ["Hf", 0.4799, 0.3878, 0.1542], ["O", 0.6422, 0.4187, 0.0378], ["O", 0.1393, 0.4927, 0.6144], ["O", 0.1715, 0.0717, 0.5649], ["Mg", 0.6869, 0.7441, 0.9194], ["O", 0.4311, 0.5657, 0.0913], ["Mg", 0.6538, 0.8687, 0.5031], ["Mg", 0.4908, 0.9988, 0.6741], ["O", 0.0131, 0.852, 0.6099]]}, "structure_after_r2scan": {"lattice_angstrom": [[11.078, 0.19, 0.105], [0.19, 11.0, 0.116], [0.105, 0.116, 11.008]], "sites_fractional": [["Hf", 0.5299, 0.9807, 0.9522], ["O", 0.3343, 0.1036, 0.9714], ["O", 0.5867, 0.2849, 0.5523], ["Mg", 0.8385, 0.6344, 0.6643], ["O", 0.9581, 0.0953, 0.9618], ["Mg", 0.9581, 0.2592, 0.0747], ["O", 0.7512, 0.7345, 0.4508], ["O", 0.0439, 0.971, 0.366], ["Mg", 0.9925, 0.8531, 0.792], ["O", 0.1395, 0.722, 0.4327], ["O", 0.4163, 0.5264, 0.5643], ["O", 0.9184, 0.0336, 0.7311], ["O", 0.0384, 0.3175, 0.3856], ["Mg", 0.7174, 0.3707, 0.6323], ["O", 0.6531, 0.0036, 0.6109], ["Hf", 0.3312, 0.7763, 0.8454], ["Mg", 0.6584, 0.1313, 0.4838], ["Mg", 0.5049, 0.508, 0.926], ["Mg", 0.7294, 0.0573, 0.7571], ["O", 0.8228, 0.3789, 0.471], ["Mg", 0.7807, 0.5568, 0.4232], ["O", 0.7727, 0.2401, 0.7776], ["O", 0.3409, 0.3248, 0.7556], ["Mg", 0.1126, 0.8018, 0.0291], ["O", 0.8597, 0.109, 0.4617], ["Hf", 0.164, 0.0551, 0.959], ["O", 0.9388, 0.8295, 0.968], ["Hf", 0.2615, 0.316, 0.9511], ["O", 0.1707, 0.965, 0.13], ["Mg", 0.0239, 0.5364, 0.8823], ["O", 0.8458, 0.6199, 0.2553], ["O", 0.539, 0.7586, 0.3043], ["Mg", 0.0916, 0.0983, 0.2296], ["Hf", 0.7687, 0.4307, 0.8835], ["Mg", 0.7404, 0.5084, 0.1548], ["O", 0.0818, 0.6107, 0.0284], ["Hf", 0.9902, 0.4071, 0.5494], ["Hf", 0.1713, 0.8435, 0.3032], ["O", 0.264, 0.285, 0.4859], ["O", 0.0267, 0.2482, 0.6397], ["O", 0.3936, 0.3993, 0.3227], ["O", 0.3703, 0.1165, 0.6222], ["Hf", 0.2302, 0.2282, 0.657], ["O", 0.6925, 0.9501, 0.344], ["O", 0.4942, 0.0823, 0.402], ["Mg", 0.3394, 0.0872, 0.1487], ["Hf", 0.2291, 0.5849, 0.133], ["O", 0.3092, 0.9124, 0.3994], ["O", 0.5005, 0.7778, 0.5695], ["O", 0.673, 0.0556, 0.0739], ["Hf", 0.2173, 0.3465, 0.3169], ["Hf", 0.5892, 0.0788, 0.239], ["O", 0.5154, 0.7902, 0.9556], ["Hf", 0.4691, 0.7443, 0.1341], ["O", 0.1471, 0.5153, 0.2852], ["O", 0.0669, 0.7442, 0.2], ["Hf", 0.8356, 0.9731, 0.0272], ["O", 0.4389, 0.3487, 0.9653], ["O", 0.6903, 0.202, 0.3118], ["O", 0.9842, 0.6705, 0.7562], ["O", 0.5621, 0.1105, 0.8241], ["Mg", 0.4034, 0.7564, 0.4202], ["Hf", 0.5203, 0.4222, 0.4533], ["O", 0.4264, 0.6134, 0.8055], ["O", 0.3139, 0.7156, 0.2504], ["O", 0.1346, 0.2124, 0.0724], ["Mg", 0.0159, 0.6297, 0.3353], ["O", 0.1907, 0.4612, 0.877], ["Mg", 0.2918, 0.5081, 0.7168], ["Hf", 0.9487, 0.2044, 0.8005], ["O", 0.2387, 0.7048, 0.7058], ["O", 0.8286, 0.5804, 0.96], ["O", 0.8636, 0.3722, 0.1798], ["O", 0.6899, 0.6819, 0.7502], ["O", 0.7159, 0.9213, 0.8966], ["Hf", 0.9992, 0.0236, 0.5526], ["O", 0.6622, 0.7021, 0.1114], ["Hf", 0.097, 0.679, 0.6053], ["Hf", 0.546, 0.626, 0.6589], ["O", 0.1476, 0.1914, 0.83], ["Hf", 0.8572, 0.2694, 0.326], ["O", 0.2448, 0.1555, 0.2891], ["Hf", 0.7198, 0.7725, 0.2749], ["O", 0.6106, 0.4359, 0.7822], ["O", 0.466, 0.9501, 0.1349], ["O", 0.9456, 0.5883, 0.5054], ["O", 0.6125, 0.4583, 0.2856], ["Mg", 0.9228, 0.6819, 0.0898], ["O", 0.861, 0.4549, 0.7039], ["O", 0.6491, 0.5259, 0.5401], ["Mg", 0.868, 0.9958, 0.3168], ["O", 0.9213, 0.1312, 0.2071], ["O", 0.9352, 0.349, 0.9198], ["O", 0.8453, 0.8767, 0.1823], ["O", 0.1585, 0.8934, 0.8729], ["Mg", 0.5102, 0.2815, 0.802], ["O", 0.2869, 0.7405, 0.0201], ["O", 0.2743, 0.3953, 0.1272], ["Hf", 0.3219, 0.0846, 0.448], ["O", 0.4143, 0.926, 0.8095], ["O", 0.4713, 0.2051, 0.1706], ["Hf", 0.4867, 0.3869, 0.1554], ["O", 0.645, 0.4287, 0.0292], ["O", 0.1376, 0.4864, 0.6167], ["O", 0.1653, 0.0712, 0.5636], ["Mg", 0.6983, 0.7353, 0.9217], ["O", 0.4321, 0.5645, 0.0925], ["Mg", 0.6441, 0.8653, 0.5089], ["Mg", 0.4937, 0.0173, 0.686], ["O", 0.0104, 0.8512, 0.6068]]}, "run_times": ["r²SCAN and HSE06 on the channel in our DFT code, 2 runs (3 to 12 atoms): 24 to 45 s each on 16 vCPUs (AMD EPYC, Intel Xeon).", "melt, quench and vibrations of the glass with PET-MAD, 6 runs (110 atoms): 1,648 to 2,528 s each on 4 vCPUs (AMD EPYC).", "r²SCAN relaxation of the glass in our DFT code, 6 runs (110 atoms): 123 to 495 s each on 16 vCPUs (AMD EPYC, Intel Xeon).", "levels of the glass in our DFT code, once with HSE06 and twice with dielectric-dependent PBE0, 6 runs (110 atoms): 381 to 506 s each on 16 vCPUs (AMD EPYC).", "melt and quench of the film with PET-MAD, 16 runs (142 atoms): 811 to 3,202 s each on 4 vCPUs (AMD EPYC, Intel Xeon).", "relaxation of the sheet on the film with PET-MAD and D3, 16 runs (178 atoms): 383 to 1,352 s each on 4 vCPUs (AMD EPYC).", "r²SCAN+rVV10 relaxation of the stack in our DFT code, 16 runs (178 atoms): 99 to 812 s each on 16 vCPUs (AMD EPYC, Intel Xeon)."]}